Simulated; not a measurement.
{"material": "Fd-3m LaRu₂(100) on I4/mmm In(110)", "family": "joints between two conductors", "design": {"substrate": "In", "film": "LaRu2", "fit": 1}, "method": "One abrupt interface between two stoichiometric slabs in vacuum, at 0 K, with the film strained to the substrate. Indices are on the axes of each space group's standard setting. Each crystal was relaxed beforehand in r²SCAN+rVV10 in VASP. The learned potential PET-MAD ranked its faces and endings, and with D3 chose the arrangement, and but for magnetic metals and some other magnets set the film's thinning and inner displacements and each slab's far face, which DFT holds as they are. r²SCAN+rVV10 in our DFT code (PAW, 480 eV, dipole correction) relaxed up to 6 Å on each side of the interface, and the same atoms of each slab alone, for up to three pairs of endings. The values are those of the pair with the highest work of separation less the cost of its two cuts, which is the potential's less what the bare slabs gain in DFT.", "check_against_measurements": {"summary": "The works were compared with published values for 30 pairs. The 6 pairs of solid elements, whose values rest on estimated surface energies, were 0.27 J/m² off (root mean square), but the 24 of a metal on a carbide, nitride or boride, mostly measured as liquid drops and then raised by 28% (the median by which the solid metals' calculated surface energies exceed their liquids' measured surface tensions), were 1.3 J/m² too high on average, and their differences hardly beat predicting none (1.15 against 1.26 J/m²). The work functions of 41 faces, nearly all of elements, were 0.31 eV off, and 0.11 eV too low on average. Works between other compounds, and the distance, are unchecked. About a fifth of the library was added after this comparison: most of its magnets, ordered alloys and semimetals, every crystal of over 24 atoms, and those with Pr, Nd or a noble gas.", "properties": {"work of separation": {"bar": "missed, with an error in a change of 1.18 J/m², against a bar of 0.45 and 1.44 for predicting no change", "least_change_taken_as_resolved": "1.45 J/m²"}, "contact potential": {"bar": "missed, with an error in a change of 0.41 eV, against a bar of 0.30 and 0.82 for predicting no change", "least_change_taken_as_resolved": "0.45 eV"}}}, "warnings": ["Nothing tests how far the two crystals would react in time, or whether this interface could be grown. Other faces, endings or oxygen contents can give very different values."], "caution": "Some of these results are doubtful; see the notes after them.", "substrate": {"formula": "In", "space_group": "I4/mmm", "face": "(110)", "cells_in_the_ending": 1, "outer_planes_before_relaxing": "In, In at 2.3 Å", "bare_work_function_eV": 4.1}, "film": {"formula": "LaRu2", "space_group": "Fd-3m", "face": "(100)", "cells_in_the_ending": 1, "outer_planes_before_relaxing": "Ru₂, La at 1.0 Å, Ru₂ at 1.9 Å, La at 2.9 Å", "on_the_relaxed_bare_face": "each element's outermost atom lies at a depth of 0.0 Å for La and 0.1 Å for Ru", "note": "The lattice lengths are the unstrained crystal's, and the bare levels the strained film's.", "bare_work_function_eV": 3.81}, "fit": "2 cells of LaRu₂(100) on 5 of In(110), with [010] along [3-3-1], in 55.2 Å² and 67 atoms; the film is strained by −2.5% and −3.4% in the plane and +6.0% along its normal", "values": {"work_of_separation_J_per_m2": 2.46, "shortest_distance_across_A": 2.71, "contact_potential_eV": -0.29}, "standard_errors": {}, "definitions": {"work_of_separation_J_per_m2": "The energy to part the interface into two relaxed slabs, with the film still strained.", "shortest_distance_across_A": "The shortest distance between an atom of the substrate and one of the film.", "contact_potential_eV": "The film's work function less the substrate's, on the bare faces that join."}, "search": ["the learned potential PET-MAD, with D3's dispersion, relaxed 30 placings of 3 pairs of endings, and has a work of separation of 2.40 J/m² for this one", "LaRu₂ ends, before relaxing and in one cell of its face, in Ru₂, La at 1.0 Å, Ru₂ at 1.9 Å, La at 2.9 Å"], "other_endings": ["in the same DFT with LaRu₂ ending in Ru, La at 1.0 Å, Ru₂ at 1.9 Å, La at 2.9 Å (the cut goes through a plane of Ru₂, and leaves it partly filled, with Ru), which ranks 0.40 J/m² behind: contact potential −1.04 eV and work of separation 2.27 J/m², with a bare work function of 3.06 eV for LaRu₂ and Ru–In nearest across (its joined cell's furthest atom, of In, moved 1.97 Å; less sure, for a rearranged joined cell and a slab that may have changed form)", "in the same DFT with LaRu₂ ending in La, Ru₂ at 1.0 Å, La at 1.9 Å, Ru₂ at 2.9 Å, which ranks 0.40 J/m² behind: contact potential −1.49 eV and work of separation 2.00 J/m², with a bare work function of 2.61 eV for LaRu₂ and Ru–In nearest across (its joined cell's furthest atom, of In, moved 2.00 Å; less sure, for a rearranged joined cell and a slab that may have changed form)"], "bonding": "shortest distance across 2.71 Å (Ru–In, the film's atom first); contacts within 1.17 times their covalent radii and 0.7 Å of both atoms' shortest: Ru–In 27.2 per nm² at 2.71–3.30 Å, La–In 3.6 per nm² at 3.36–3.38 Å", "structure": {"cell_A": [[3.26, 6.645, 0.0], [-6.676, 3.322, 0.0], [0.0, 0.0, 38.4]], "symbols": "In In In In In In In In In In In In In In In In In In In In In In In In In La Ru Ru La Ru Ru La Ru Ru La Ru Ru La Ru Ru La Ru Ru La Ru Ru La Ru Ru La Ru Ru La Ru Ru La Ru Ru La Ru Ru La Ru Ru La Ru Ru", "substrate_atoms": 25, "positions_from_the_learned_potential_A": [[-3.35, 3.32, 7.07], [-1.71, 4.98, 9.41], [-3.35, 3.32, 11.74], [-0.66, 3.97, 15.84], [-3.7, 3.07, 16.46], [-3.38, 6.64, 7.07], [-1.74, 8.3, 9.41], [-3.38, 6.64, 11.74], [-1.73, 8.13, 13.99], [-2.86, 6.08, 15.78], [-3.41, 9.97, 7.07], [-5.03, 4.98, 9.41], [-0.0, 0.0, 11.74], [-4.93, 4.9, 13.95], [0.0, 0.02, 15.99], [-0.03, 3.32, 7.07], [1.62, 4.98, 9.41], [-0.03, 3.32, 11.74], [1.48, 5.06, 13.99], [1.61, 3.32, 17.65], [-0.06, 6.64, 7.07], [-1.68, 1.66, 9.41], [-0.06, 6.64, 11.74], [-1.67, 1.86, 14.0], [0.29, 6.89, 16.5], [0.77, 5.82, 31.33], [0.36, 2.89, 30.29], [-2.01, 2.11, 30.31], [3.25, 6.64, 29.32], [1.2, 4.58, 28.4], [0.36, 7.03, 28.41], [-0.85, 2.49, 27.32], [2.05, 6.23, 26.3], [-5.39, 3.76, 26.34], [-0.08, 8.3, 25.35], [-0.41, 1.25, 24.31], [-3.0, 8.71, 24.32], [0.78, 5.8, 23.27], [0.36, 2.92, 22.26], [-2.03, 2.09, 22.29], [0.01, 0.01, 21.29], [-3.79, 2.93, 20.31], [0.36, 7.01, 20.33], [-1.24, 2.32, 18.95], [2.15, 6.12, 18.45], [-5.49, 3.86, 18.45], [-4.2, 4.16, 31.33], [-1.35, 7.88, 30.29], [-3.72, 7.09, 30.31], [-1.72, 4.98, 29.32], [-3.77, 2.92, 28.4], [-4.61, 5.37, 28.41], [-2.56, 7.47, 27.32], [-2.92, 4.57, 26.3], [-0.42, 5.42, 26.34], [1.63, 3.32, 25.35], [-2.12, 6.24, 24.31], [-1.29, 3.73, 24.32], [-4.2, 4.17, 23.28], [-1.32, 7.92, 22.23], [-3.68, 7.08, 22.29], [-1.71, 4.98, 21.29], [1.2, 4.43, 20.23], [-4.57, 5.52, 20.2], [-2.2, 7.63, 18.92], [-2.87, 4.83, 18.35], [-0.46, 5.15, 18.43]], "relaxed_positions_A": [[-3.35, 3.32, 7.07], [-1.71, 4.98, 9.41], [-3.35, 3.32, 11.74], [-0.77, 4.07, 16.15], [-3.75, 3.05, 16.73], [-3.38, 6.64, 7.07], [-1.74, 8.3, 9.41], [-3.38, 6.64, 11.74], [-1.71, 8.04, 14.12], [-3.0, 6.12, 15.97], [-3.41, 9.97, 7.07], [-5.03, 4.98, 9.41], [0.0, 0.0, 11.74], [-4.84, 4.69, 14.1], [-0.02, -0.12, 16.21], [-0.03, 3.32, 7.07], [1.62, 4.98, 9.41], [-0.03, 3.32, 11.74], [1.27, 5.13, 14.16], [1.57, 3.35, 17.91], [-0.06, 6.64, 7.07], [-1.68, 1.66, 9.41], [-0.06, 6.64, 11.74], [-1.47, 1.92, 14.19], [0.34, 6.89, 16.78], [0.77, 5.85, 31.66], [0.36, 2.92, 30.62], [-2.0, 2.13, 30.65], [3.26, 6.66, 29.66], [1.21, 4.61, 28.73], [0.36, 7.06, 28.74], [-0.85, 2.52, 27.65], [2.06, 6.26, 26.63], [-5.38, 3.78, 26.67], [-0.07, 8.33, 25.68], [-0.41, 1.28, 24.64], [-2.99, 8.74, 24.65], [0.8, 5.83, 23.6], [0.31, 2.95, 22.55], [-2.08, 2.13, 22.61], [-0.0, 0.04, 21.61], [-3.82, 3.0, 20.65], [0.36, 7.01, 20.62], [-1.31, 2.34, 19.31], [2.17, 6.11, 18.73], [-5.54, 3.9, 18.66], [-4.2, 4.18, 31.66], [-1.35, 7.9, 30.62], [-3.71, 7.12, 30.65], [-1.71, 5.0, 29.66], [-3.76, 2.95, 28.73], [-4.61, 5.39, 28.74], [-2.55, 7.5, 27.65], [-2.91, 4.6, 26.63], [-0.41, 5.44, 26.67], [1.63, 3.34, 25.68], [-2.12, 6.26, 24.64], [-1.29, 3.75, 24.65], [-4.21, 4.22, 23.59], [-1.3, 7.92, 22.57], [-3.68, 7.15, 22.56], [-1.72, 5.02, 21.62], [1.19, 4.36, 20.54], [-4.53, 5.53, 20.41], [-2.16, 7.65, 19.26], [-2.89, 4.86, 18.55], [-0.43, 5.16, 18.72]], "largest_force_eV_per_A": 0.026}, "notes_on_the_results": {"warnings": ["The joined cell has rearranged, moving an atom of In in In by 2.4 Å, and another search could end elsewhere.", "The calculated cell of In differs in shape from its measured one by over 5%, so the fit and the strains may not be the real crystal's.", "In the joined cell, through much of the slab of In, some distances between neighbours have changed by about 0.5 Å beyond any strain, so it may no longer have the structure that is named."]}, "run_times": ["structure search with the learned potential PET-MAD and D3 (67 atoms): 112 s on 16 vCPUs (Intel Xeon).", "r²SCAN+rVV10 relaxation of a slab in our DFT code, 7 runs (25 to 67 atoms): 28 to 283 s each on 16 vCPUs (AMD EPYC, Intel Xeon).", "r²SCAN+rVV10 single point of a slab in our DFT code, 7 runs (25 to 67 atoms): 29 to 125 s each on 16 vCPUs (AMD EPYC, Intel Xeon)."]}